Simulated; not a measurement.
{"formula": "Bi2Pt2O7", "space_group": "Fd-3m", "property": "dielectric response", "method": {"name": "r²SCAN perturbation theory, at 0 K", "program": "dft", "known_error": "In our tests of r²SCAN on salts of Pb or Bi, without spin–orbit coupling, the static permittivity was typically 17% from the measured one and up to 68% (12 crystals), and no electronic permittivity under 10 was compared with a measurement."}, "notes": ["The indices and the reflectance, at normal incidence, hold well below the gap and above the vibrations, and the polarisability is by Clausius and Mossotti's relation.", "Tensors have x along a and y in the plane of a and b, and a Born tensor is that of the atom at its site's listed position, with a row for each direction of the field. An element's sites are numbered in the structure's order.", "The listed frequencies are harmonic, at Γ and transverse, with each degenerate set given once, and a negative one is imaginary. Stability away from Γ wasn't calculated.", "The remaining notes are on the crystal's structure and ground state.", "The ground state's two gaps alone don't show whether spin–orbit coupling has inverted the bands.", "With spin–orbit coupling a gap in r²SCAN is usually too narrow, unless the bands are inverted, so it needn't be nearer the real one than the gap without."], "caution": "Some of these results are doubtful; see the notes after them.", "structure": {"origin_choice": 2, "cell": {"a": 10.423}, "sites": [["Bi", "16c", 0, 0, 0], ["Pt", "16d", 0.5, 0.5, 0.5], ["O", "8a", 0.125, 0.125, 0.125], ["O", "48f", 0.4183, 0.125, 0.125]], "relaxed_in": "r²SCAN", "starting_structure": "a calculated one from the Materials Project"}, "values": {"static_permittivity": 34.2, "electronic_permittivity": 8.57, "ionic_permittivity": 25.7, "refractive_index": 2.93, "principal_refractive_indices": [2.927, 2.927, 2.927], "birefringence": 0.0, "reflectance_below_the_gap": 0.241, "electronic_polarisability_Å3_per_formula_unit": 24.2, "static_permittivity_tensor": [[34.2, 0, 0], [0, 34.2, 0], [0, 0, 34.2]], "electronic_permittivity_tensor": [[8.57, 0, 0], [0, 8.57, 0], [0, 0, 8.57]], "born_charges_e": [{"site": "Bi", "mean": 4.92, "tensor": [[4.92, 0.29, 0.29], [0.29, 4.92, 0.29], [0.29, 0.29, 4.92]]}, {"site": "Pt", "mean": 2.34, "tensor": [[2.34, -0.98, -0.98], [-0.98, 2.34, -0.98], [-0.98, -0.98, 2.34]]}, {"site": "O1", "mean": -3.25}, {"site": "O2", "mean": -1.88, "tensor": [[-1.55, 0, 0], [0, -2.04, -0.58], [0, -0.58, -2.04]]}], "infrared_active_frequencies_cm-1": [28, 104, 166, 195, 298, 514, 577], "permittivity_that_each_adds": [11.1, 3.71, 5.73, 2.57, 1.2, 0.28, 1.05], "other_optical_frequencies_cm-1": [-12, 79, 162, 191, 204, 226, 235, 303, 312, 427, 438, 491, 500, 515, 528, 596, 625, 651], "highest_polar_longitudinal_frequency_cm-1": 620}, "ground_state": {"method": "r²SCAN", "program": "dft", "energy_above_hull_meV_per_atom": 11, "magnetic_order": "none"}, "notes_on_the_results": {"notes": ["The least direct gap is only 1.17 eV in r²SCAN, whose gaps are usually too narrow, and spin–orbit coupling is left out, so the electronic permittivity and the figures that follow from it may be far off.", "Of the 25.7 that the ions add to the mean permittivity, 11.1 comes from the vibration at 28 cm⁻¹ (kinetic energy 38% Bi, 32% Pt and 30% O), 5.73 from that at 166 cm⁻¹ (53% O, 26% Pt and 21% Bi) and 3.71 from that at 104 cm⁻¹ (84% Bi).", "The lowest optical vibration's kinetic energy is 100% Bi, and the highest one's 100% O.", "The lowest frequency is too near zero to tell whether the crystal would distort, since for such a vibration a real one under 20 cm⁻¹ can't be told from an imaginary one.", "Spin–orbit coupling may invert the bands, and these values, which leave it out, could then be far off.", "The structure's symmetry forbids piezoelectricity.", "The remaining notes are on the crystal's structure and ground state.", "In our tests on compounds of Rh, Ir, Pd, Pt or Au with oxygen or a halogen, so narrow a gap in r²SCAN was typically 45 to 65% narrower than HSE06's, which may itself be too wide."]}, "run_times": {"this_property": ["r²SCAN DFPT Γ-point phonons, permittivity and Born charges with their ground state (22 atoms, 5×5×5 k-mesh, 5×5×5 k-mesh for the density and further k-points of its own for the field's response): 86 s on 16 vCPUs (AMD EPYC).", "r²SCAN DFPT Γ-point phonons with their ground state (22 atoms, 7×7×7 k-mesh): 2.9 min on 16 vCPUs (AMD EPYC).", "Together these used 69 vCPU-minutes."]}}